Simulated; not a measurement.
{"formula": "CaGeF6", "space_group": "R-3", "property": "orbital make-up of the electronic states", "method": {"name": "r²SCAN, with Löwdin's projections of the states", "program": "our DFT code", "known_error": "In our tests on 61 crystals, our DFT code and VASP agreed within 0.05 eV on a centre and 1 point on a share nine times in ten, but another choice of orbitals often changes a share by 10 to 60% of itself, and typically moves a centre by 0.1 eV, or by 0.3 for an early metal's d and 0.7 for a metal's p."}, "notes": ["Our DFT code projects the states on free atoms' orbitals, made orthogonal by Löwdin's method, and our own script averages over energy, so counts and shares are approximate.", "A shell's centre is the mean energy of the middle 80% of its filled states, over all its element's atoms, and its marks are the means around their 10% and 90% points. Its count includes its share of the bonds, so a formally empty shell has one too.", "What a shell has below the lowest energy that is counted, as in the 2s bands of N, O and F, is left out, so its count can be short.", "Energies are from the valence-band top, and states are counted down to −12 eV, or −17 for Ge 4s. A shell may have gaps between its marks, so its centre is a mean and needn't be a level. Weight in a distant band can pull a mark far out, and the centre too.", "The shares of the highest filled and the lowest empty state are means over any states that are degenerate with them. Those within 0.3 eV can differ, since a flatter band nearby can outweigh that state.", "The empty d shell of Ca is projected on for the shares, and not for the counts.", "The d shell of Ca is wide enough to take in part of the neighbours' states, so its weight in the filled states can be too high.", "The remaining notes are on the crystal's structure and ground state.", "The gap of a halide in r²SCAN is typically 25 to 35% too narrow, by our tests."], "caution": "Some of these results are doubtful; see the notes after them.", "values": {"filled_shells": {"Ge 4s": {"electrons_per_atom": 0.5, "centre_eV": -6.19, "lower_mark_eV": -6.3, "upper_mark_eV": -6.1}, "Ge 4p": {"electrons_per_atom": 0.7, "centre_eV": -3.46, "lower_mark_eV": -3.6, "upper_mark_eV": -2.5}, "F 2p": {"electrons_per_atom": 5.6, "centre_eV": -1.3, "lower_mark_eV": -3.7, "upper_mark_eV": -0.1}}, "shares_within_0.3_eV_of_the_valence_band_top_percent": {"F 2p": 99, "Ca 3d": 1}, "shares_within_0.3_eV_of_the_conduction_band_bottom_percent": {"Ge 4s": 31, "F 2p": 14, "the rest": 54}, "shares_of_the_highest_filled_state_percent": {"F 2p": 100}, "shares_of_the_lowest_empty_state_percent": {"Ge 4s": 28, "F 2p": 12, "the rest": 59}}, "structure": {"cell": {"a": 5.293, "c": 14.172}, "sites": [["Ca", "3a", 0, 0, 0], ["Ge", "3b", 0, 0, 0.5], ["F", "18f", 0.0433, 0.4044, 0.2402]], "relaxed_in": "r²SCAN", "starting_structure": "a calculated one, made by putting other elements into a structure from the Materials Project or the Crystallography Open Database and relaxing it with the learned potential PET-OMat"}, "ground_state": {"method": "r²SCAN", "program": "our DFT code", "energy_above_hull_meV_per_atom": 0, "magnetic_order": "none"}, "notes_on_the_results": {"notes": ["The rest of the states lies in shells that aren't named, such as most elements' outer s, or in no orbital, as between the atoms. At the conduction-band bottom it is so large that the named shells are a poor description. Most metals' empty p shells aren't projected on, so their neighbours' counts and shares take in part of that weight."]}, "run_times": {"this_property": ["Our DFT code, r²SCAN single point with density of states, 2 runs (8 atoms, 6×6×6 k-mesh, 13×13×13 k-mesh for the density of states): 11 s each on 16 vCPUs (AMD EPYC).", "Of these, the runs added for the analysis of the shells (methods run: r²SCAN) used 2.9 vCPU-minutes.", "Of these, the runs added for the analysis of the band edges (methods run: r²SCAN) used 2.9 vCPU-minutes.", "A calculation may also rest on runs that weren't added for it."]}}